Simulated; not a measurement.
{"formula": "GaAlS3", "space_group": "Cc", "property": "dielectric response", "method": {"name": "r²SCAN perturbation theory, at 0 K", "program": "dft", "known_error": "In our tests against measurements, in r²SCAN, electronic permittivities of main-group and closed-shell compounds were typically 4% too high (65 crystals), and static ones under 20 were 4% off (85, mostly measured at room temperature)."}, "notes": ["The indices and the reflectance, at normal incidence, hold well below the gap and above the vibrations, and the polarisability is by Clausius and Mossotti's relation. A single permittivity is a mean over directions, and the single index and the reflectance follow from the mean electronic permittivity. The principal indices are listed lowest first, and the birefringence is their spread.", "Tensors have x along a and y in the plane of a and b, and a Born tensor is that of the atom at its site's listed position, with a row for each direction of the field. An element's sites are numbered in the structure's order.", "The listed frequencies are harmonic, at Γ and transverse, with each degenerate set given once. Stability away from Γ wasn't calculated.", "The static permittivity is for a cell that keeps its shape, so it leaves out any part from a piezoelectric strain.", "The remaining notes are on the crystal's structure and ground state.", "The gap in r²SCAN is typically 20 to 30% too narrow, by our tests."], "caution": "The crystal's structure or ground state is in some doubt; see the notes after the results.", "structure": {"cell": {"a": 11.277, "b": 6.476, "c": 7.04, "beta": 121.31}, "sites": [["Ga", "4a", 0, 0.0996, 0], ["Al", "4a", 0.1583, 0.4325, 0.4885], ["S", "4a", 0.127, 0.09, 0.3844], ["S", "4a", 0.2933, 0.4208, 0.8701], ["S", "4a", 0.4588, 0.0887, 0.3562]], "relaxed_in": "r²SCAN", "starting_structure": "a calculated one, made by putting other elements into a structure from the Materials Project or the Crystallography Open Database and relaxing it with the learned potential PET-OMat"}, "values": {"static_permittivity": 8.55, "electronic_permittivity": 4.95, "ionic_permittivity": 3.6, "refractive_index": 2.22, "principal_refractive_indices": [2.195, 2.221, 2.256], "birefringence": 0.061, "reflectance_below_the_gap": 0.144, "electronic_polarisability_Å3_per_formula_unit": 14.9, "static_permittivity_tensor": [[7.95, 0, -1.59], [0, 7.69, 0], [-1.59, 0, 10.0]], "electronic_permittivity_tensor": [[4.88, 0, -0.11], [0, 4.93, 0], [-0.11, 0, 5.03]], "born_charges_e": [{"site": "Ga", "mean": 2.63, "tensor": [[2.57, 0.39, -0.35], [-0.4, 2.62, 0.07], [-0.12, 0.45, 2.69]]}, {"site": "Al", "mean": 2.62, "tensor": [[2.57, 0.4, 0.09], [-0.64, 2.61, 0.29], [-0.27, 0.34, 2.68]]}, {"site": "S1", "mean": -1.82, "tensor": [[-1.32, -0.63, 0.49], [-0.47, -2.08, -0.06], [0.43, -0.17, -2.05]]}, {"site": "S2", "mean": -1.79, "tensor": [[-2.24, -0.03, -0.12], [-0.04, -1.03, -0.39], [0.02, -0.38, -2.11]]}, {"site": "S3", "mean": -1.64, "tensor": [[-1.58, 0.59, -0.1], [0.65, -2.12, -0.04], [-0.05, -0.02, -1.21]]}], "infrared_active_frequencies_cm-1": [83, 93, 95, 113, 119, 130, 157, 164, 175, 185, 196, 228, 290, 300, 319, 322, 344, 356, 359, 385, 393, 400, 401, 408, 412, 491, 502], "permittivity_that_each_adds": [0.41, 0.0, 0.66, 0.08, 0.11, 0.04, 0.08, 0.01, 0.15, 0.06, 0.04, 0.05, 0.01, 0.18, 0.02, 0.39, 0.0, 0.13, 0.02, 0.35, 0.28, 0.04, 0.04, 0.02, 0.16, 0.11, 0.17], "other_optical_frequencies_cm-1": [], "highest_polar_longitudinal_frequency_cm-1": 535}, "ground_state": {"method": "r²SCAN", "program": "dft", "energy_above_hull_meV_per_atom": 10, "magnetic_order": "none"}, "notes_on_the_results": {"notes": ["Of the 3.60 that the ions add to the mean permittivity, 0.66 comes from the vibration at 95 cm⁻¹ (kinetic energy 62% S, 27% Ga and 12% Al), 0.41 from that at 83 cm⁻¹ (66% S and 25% Ga) and 0.39 from that at 322 cm⁻¹ (81% S and 16% Ga). The polar vibrations' mean frequency, weighted by what each adds and taken over inverse squares, is 143 cm⁻¹.", "The lowest optical vibration's kinetic energy is 66% S and 25% Ga, and the highest one's 64% Al and 36% S.", "The remaining notes are on the crystal's structure and ground state.", "The crystal lies 10 meV per atom above another structure of this formula, one built by analogy with a form of GaCrSe₃, in space group Pnma."]}, "run_times": {"this_property": ["r²SCAN DFPT Γ-point phonons, permittivity and Born charges with their ground state (10 atoms, 72 k-points, further k-points of its own for the field's response): 34 s on 16 vCPUs (AMD EPYC)."]}}